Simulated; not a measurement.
{"formula": "YAgF4", "space_group": "P4/mmm", "property": "band gap under pressure", "method": {"name": "r²SCAN, from cells of slightly less and more volume with the shape and atoms relaxed, at 0 K", "program": "dft", "known_error": "In our tests of r²SCAN on nine mostly stiff crystals without moments, the gap's dE/d ln V was on average 1.0 eV from the measured one and its dE/dP 7 meV per GPa, though a soft crystal's error per GPa can be many times that."}, "notes": ["The remaining notes are on the crystal's structure and ground state.", "r²SCAN puts Cu's and Ag's filled d levels too high, so such a compound's gap is typically 1 to 2 eV too narrow, and can close."], "caution": "Some of these results are doubtful; see the notes after them.", "values": {"gap_slope_with_pressure_meV_per_GPa": -1.0, "gap_slope_with_log_volume_eV": 0.09, "least_direct_gap_slope_with_log_volume_eV": 0.21, "hydrostatic_bulk_modulus_GPa": 87.0}, "structure": {"cell": {"a": 3.817, "c": 5.851}, "sites": [["Ag", "1a", 0, 0, 0], ["Y", "1d", 0.5, 0.5, 0.5], ["F", "4i", 0, 0.5, 0.2852]], "relaxed_in": "r²SCAN", "starting_structure": "a calculated one, made by putting other elements into a structure from the Materials Project or the Crystallography Open Database and relaxing it with the learned potential PET-OMat"}, "ground_state": {"method": "r²SCAN", "program": "dft", "energy_above_hull_meV_per_atom": 43, "band_gap_eV": 3.18, "magnetic_order": "none"}, "notes_on_the_results": {"notes": ["With 2% less and more volume (steps of 0.02 in ln V), and the shape and atoms relaxed, the pressure changes by +1.82 and −1.65 GPa, which is a bulk modulus of 87.0 GPa. Each 1% of volume changes a by 0.27% and c by 0.46%.", "The r²SCAN gap changes by −2 meV when squeezed and by +2 meV when stretched, so dE/d ln V is 0.09 eV and dE/dP is −1.0 meV per GPa.", "The least direct gap changes by −4 meV when squeezed and by +4 meV when stretched, so its dE/d ln V is 0.21 eV and its dE/dP is −2.4 meV per GPa.", "A slope of under 1 eV in the volume is within the method's error, so even its sign is unsure.", "The remaining notes are on the crystal's structure and ground state.", "The crystal lies 43 meV per atom above another structure of this formula, one built by analogy with a form of KGdF₄, in space group Pnma."]}, "run_times": {"this_property": ["r²SCAN relaxation in a fixed cell, 5 runs (6 atoms, 490 k-points): from 8 s (1 step) to 13 s (3 steps) on 4 vCPUs (AMD EPYC), summing to 50 s.", "r²SCAN single point with band energies, 3 runs (6 atoms, 100 k-points): from 7 s (bands at 47 k-points) to 7 s (bands at 45 k-points) on 4 vCPUs (AMD EPYC), summing to 21 s.", "Together these used 4.7 vCPU-minutes."]}}